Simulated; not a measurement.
{"series": "CH3CH(CH3)NC(CH3)(O)NCH(CH3)CH3*, on the clean faces of conductors", "what_changes": "the face", "about": "These values are gathered from the members' own records, and the series may have further members that aren't given here. A pair of members is compared in the methods that have both. The methods disagree on it if two put it in opposite orders, each by more than any stated margin, and it's otherwise too close to tell if one is within that margin. Signs are counted likewise. A percentage is null where the mean size is within the margin. Agreement between methods doesn't show that they're right.", "quantities": [{"quantity": "the energy of 8 CH4(g) + 2 NH3(g) + H2O(g) → CH3CH(CH3)NC(CH3)(O)NCH(CH3)CH3* + 11.5 H2(g), in eV", "methods_and_checks": ["Plane-wave PAW DFT. rev-vdW-DF2 made the structures and vibrations, from starts that learned potentials proposed, and r²SCAN+rVV10, optB88-vdW and RPBE are single points on those structures. optB88-vdW is close kin to rev-vdW-DF2, so their agreement shows little, and RPBE has no dispersion, so it binds large fragments too weakly. A star marks what is adsorbed. Each fragment is alone in its cell on a clean face, where a film that grows is crowded and rough. Energies are electronic, with no zero-point energy unless they say so. Against 9 binding energies of H, O and small molecules on Ru, Rh and Ir, derived from measurements, the mean absolute error was 0.33 eV (29% of the mean size) in rev-vdW-DF2, 0.49 (43%) in r²SCAN+rVV10, 0.33 (29%) in optB88-vdW and 0.29 (25%) in RPBE. In rev-vdW-DF2, all of them were too strong. RPBE's error is mostly that of NH₃ and two alkanes, which it binds too weakly or not at all. In rev-vdW-DF2, 7 differences between them of over 0.2 eV (0.61 on average) were 25% off, and 100% had the right sign. So rev-vdW-DF2 missed our pass mark (0.2 eV and 25%, with differences under 50% off and 85% right in sign). Trends between faces are barely tested. No measured case had a halogen, a precursor or a large ligand, or was on Mo or a compound."], "members": [{"member": "Co(0001)", "rev-vdW-DF2": 6.53, "r²SCAN+rVV10": 6.62, "optB88-vdW": 6.34, "RPBE": 10.9}, {"member": "Cu(111)", "rev-vdW-DF2": 8.03, "r²SCAN+rVV10": 8.46, "optB88-vdW": 7.73, "RPBE": 12.08}], "agreement": {"margin": 0.05, "all methods but RPBE": {"on_each_member's_sign": {"agree": 2, "disagree": 0}, "on_each_pair's_order": {"agree": 1, "disagree": 0}}, "all methods": {"on_each_member's_sign": {"agree": 2, "disagree": 0}, "on_each_pair's_order": {"agree": 1, "disagree": 0}}, "r²SCAN+rVV10 against rev-vdW-DF2": {"on_each_member's_sign": {"agree": 2, "disagree": 0}, "on_each_pair's_order": {"agree": 1, "disagree": 0}, "mean_difference": 0.26, "mean_absolute_difference_as_percent_of_the_mean_size": 3.6, "mean_absolute_difference_in_changes_between_members_as_percent_of_their_mean_size": 22.7}, "optB88-vdW against rev-vdW-DF2": {"on_each_member's_sign": {"agree": 2, "disagree": 0}, "on_each_pair's_order": {"agree": 1, "disagree": 0}, "mean_difference": -0.245, "mean_absolute_difference_as_percent_of_the_mean_size": 3.4, "mean_absolute_difference_in_changes_between_members_as_percent_of_their_mean_size": 7.3}, "RPBE against rev-vdW-DF2": {"on_each_member's_sign": {"agree": 2, "disagree": 0}, "on_each_pair's_order": {"agree": 1, "disagree": 0}, "mean_difference": 4.21, "mean_absolute_difference_as_percent_of_the_mean_size": 57.8, "mean_absolute_difference_in_changes_between_members_as_percent_of_their_mean_size": 21.3}}}]}